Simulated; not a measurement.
{"formula": "Ca3Ni2Ga3", "space_group": "Cmcm", "property": "relaxed structure and formation energy", "method": {"name": "r²SCAN", "program": "dft", "known_error": "On alloys and other crystals with few anions or none in our tests, it missed measured formation enthalpies by 0.05 eV per atom and volumes by 1.5% on average. Its competing phases and elements may have used any of our builds. Put on one zero, their energies agreed within 0.13 meV per atom in nine of ten, but about one magnetic run in fifty ended in another state."}, "notes": ["A learned potential took the relaxation's first steps, and DFT finished it. No distortion of lower symmetry was looked for, except any that an order of spins or orbitals brings, so the crystal may be unstable against one.", "The hull is built from a list of measured and predicted phases of these elements, in the same method. Most of those were relaxed by a learned potential and then loosely by DFT, which in a few left the potential's cell as it was.", "In our tests the cohesive energies of 22 transition metals missed by 0.4 eV per atom on average, and a compound carries its elements' errors in proportion.", "The states at the Fermi level are averaged over about 0.1 eV.", "A label such as Ca1 counts that element's sites, in the structure's order.", "The formation energy is relative to fcc Ca, ferromagnetic fcc Ni and α-Ga.", "Our list of phases has no other structure of this formula, so none was compared."], "structure": {"cell": {"a": 4.097, "b": 10.787, "c": 14.95}, "sites": [["Ca", "4c", 0, 0.1397, 0.25], ["Ca", "8f", 0, 0.4383, 0.1066], ["Ni", "8f", 0, 0.2736, 0.608], ["Ga", "4c", 0, 0.8402, 0.25], ["Ga", "8f", 0, 0.1644, 0.0384]], "relaxed_in": "r²SCAN", "before_relaxation": {"source": "a calculated one from the Alexandria database", "space_group": "Cmcm", "cell": {"a": 4.161, "b": 10.751, "c": 15.083}, "sites": [["Ca", "4c", 0, 0.1392, 0.25], ["Ca", "8f", 0, 0.437, 0.1072], ["Ni", "8f", 0, 0.2754, 0.6075], ["Ga", "4c", 0, 0.8403, 0.25], ["Ga", "8f", 0, 0.1597, 0.0379]]}}, "values": {"formation_energy_eV_per_atom": -0.452, "energy_above_hull_meV_per_atom": 41, "cohesive_energy_eV_per_atom": 3.46, "band_gap_eV": 0.0, "states_at_fermi_level_per_eV_per_atom": 0.47, "unenhanced_sommerfeld_coefficient_mJ_per_K2_per_mol_of_atoms": 1.1, "density_g_per_cm3": 4.49, "volume_Å3_per_atom": 20.65, "magnetic_order": "none", "dimensions_of_bonding": 3, "is_polar": false, "nearest_neighbours_Å": {"Ni–Ga": 2.39, "Ca–Ga": 2.98, "Ca–Ni": 3.07}, "neighbours": {"Ca1": "5 Ga (2 at 2.98, 2 at 3.17 and 1 at 3.23 Å), 4 Ni at 3.10 Å and 4 Ca at 3.68 Å", "Ca2": "3 Ni (2 at 3.07 and 1 at 3.11 Å), 7 Ga at 3.13 to 3.34 Å and 3 Ca (1 at 3.45 and 2 at 3.68 Å) [1 more Ni at 3.67 Å]", "Ni": "4 Ga (2 at 2.39, 1 at 2.45 and 1 at 2.48 Å) and 5 Ca (2 at 3.07, 2 at 3.10 and 1 at 3.11 Å)", "Ga1": "2 Ni at 2.45 Å (120° apart) and 7 Ca (2 at 2.98, 4 at 3.15 and 1 at 3.23 Å)", "Ga2": "3 Ni (2 at 2.39 and 1 at 2.48 Å), 2 Ga at 2.99 Å and 6 Ca at 3.13 to 3.34 Å"}, "shortest_distances_of_other_pairs_Å": {"Ni–Ni": 3.86}, "lowest_mixture_of_other_formulas": [{"formula": "Ca3Ni4Ga4", "space_group": "I-43m", "share_of_atoms": 0.688, "formation_energy_eV_per_atom": -0.508, "structure_is_from": "the Materials Project"}, {"formula": "Ca8Ga7", "space_group": "P2_13", "share_of_atoms": 0.2, "formation_energy_eV_per_atom": -0.519, "structure_is_by_analogy": true}, {"formula": "Ca28Ga11", "space_group": "Imm2", "share_of_atoms": 0.113, "formation_energy_eV_per_atom": -0.362, "structure_is_from": "the Materials Project"}], "energy_above_that_mixture_meV_per_atom": 41}, "notes_on_the_results": {"notes": ["The relaxed crystal is itself among the listed phases, one from Alexandria.", "No lower state came from starting with parallel or opposed spins."]}, "run_times": {"relaxation_and_ground_state": ["The learned potential PET-OMat, first guess at the structure, which DFT may not use (16 atoms): 8 s on 4 vCPUs (Intel Xeon).", "r²SCAN single point, 11 runs: from 16 s (16 atoms, 120 k-points, light settings) to 2.4 min (32 atoms, 60 k-points, spin-polarised, light settings) on 4 vCPUs, summing to 10 min.", "r²SCAN single point (16 atoms, 288 k-points): 11 s on 16 vCPUs (AMD EPYC).", "r²SCAN relaxation (16 atoms, 120 k-points, 7 steps): 73 s on 4 vCPUs (Intel Xeon Platinum 8375C).", "r²SCAN relaxation (16 atoms, 288 k-points, 6 steps): 30 s on 16 vCPUs (AMD EPYC).", "r²SCAN single point with band energies (16 atoms, 180 k-points, bands at 150 k-points): 55 s on 4 vCPUs (Intel Xeon 6975P-C).", "Together these used 61 vCPU-minutes."]}}